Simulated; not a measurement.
{"material": "amorphous WO₃", "defect": "Nb in place of W", "method": "These results are calculated by density functional theory, in the hybrid HSE06 unless a key names another functional. The film is modelled by 6 periodic cells, with no surface, which were chosen from 7 for a low energy and a wide gap. First the learned potential PET-MAD-S 1.6 quenched them from the melt at about 70 K/ps, with springs to keep hot anions from pairing. r²SCAN then aged each by keeping whichever of over 100 local disturbances lowered it, and r²SCAN+rVV10 relaxed it to zero stress. Plain r²SCAN then relaxed its atoms once more. Each site is a random W atom of a cell. The film only relaxes about the defect, and isn't melted or annealed with it, so an impurity that was there during growth may be bonded otherwise. Our plane-wave PAW DFT code relaxed each charge at fixed volume and spin, first in r²SCAN (500 eV) from distorted starts and from the neighbouring charges' structures, and then in HSE06 (450 eV) from the best of those, at Γ. Spin–orbit coupling and zero-point motion are left out. Charged cells have Kumagai and Oba's correction, and vertical levels that of Gake et al., both in our own code, with the film's dielectric constants from perturbation theory in r²SCAN, at Γ in one to three of its cells.", "known_error": "In our tests, mostly on vacancies, H and main-group guests in oxides and nitrides, a site's thermodynamic level in HSE06 moved by 0.05 eV in VASP at the same structures (root mean square), by 0.2 in a cell four times as large, and by 0.2 with 60% more starts, which moved a mean of six sites by 0.1. Most hardly moved, and a few by 1 eV or more. Those starts moved HSE06's vertical levels by 0.4 eV, and formation energies in both HSE06 and r²SCAN by 0.2, apart from two sites in Si₃N₄. Where we compared them, HSE06's gaps of such cells lay from about 1.5 eV under measured ones (SiO₂ and AlN) to about 1 over (Nb₂O₅), so whether a level near an edge is in a real film's gap isn't settled.", "check_against_measurements": "In HSE06, eleven vertical levels in amorphous oxides were 0.9 eV from measured absorption, photoemission and detrapping energies (root mean square), which misses our bar of 0.6, though an absorption also has the attraction that these leave out. The error in a change was 1.2 eV, against 2.1 for predicting none. HSE06's thermodynamic levels in two silicate glasses failed against redox potentials in melts: under 80% of pairs were in order, and changes were worse than predicting none. A melt compensates each charge and these cells don't, and the errors follow the defect's charge, by about 1 eV for each unit.", "warnings": [], "definitions": "A level is the Fermi level at which two relaxed charges are equal in energy, whatever barrier lies between them. A vertical level keeps the atoms of its first charge, and has no attraction between electron and hole. Each method's edges are its own highest filled and lowest empty levels of the same cell with nothing added. They can be tail states, and they and the film's own traps can lie on the miscoordinated atoms that a fast quench leaves. U is the level at which a charge gains an electron less that at which it loses one. It is given only at sites where every carrier is on or beside the defect, and the spin on the Nb changes in both steps with no bond between anions made or broken, so its mean needn't be the difference of the mean levels. A carrier counts as spread if under about half of it lies in a sphere of 15 atoms' volume. So small a cell can't hold a shallow, hydrogen-like state. A state with no unpaired electron is spin-restricted. Each method has its own state of each charge, which is the lowest that it found, except that one with a spread carrier has to be 0.7 eV lower to count, and one with a carrier trapped elsewhere 0.5 eV. Charges that weren't tried can be lower, as the film itself can trap further carriers. A bond is any contact within 0.45 Å of the covalent radii's sum that no third atom bridges at over 80°. Formation energies have the Fermi level at the method's own valence edge, and exchange atoms with bcc Nb and bcc W. They leave out what the glass itself gained, where undoing the defect shows a gain. If the Nb held all the change, its formal valence would be the charge plus 6. An atom's spin or share is that in its Voronoi cell.", "charges_tried": ["0", "−1", "−2", "−3"], "site": "3 of 6", "place_angstrom": [15.82, 5.36, 3.66], "bonds_of_the_W_that_was_there_in_r2scan": "O at 1.69, O at 1.76, O at 1.91, O at 1.96, O at 2.00 Å", "the_host_cells_atoms_by_number_of_bonds_in_r2scan": {"O": {"1": 17, "2": 60, "3": 4}, "W": {"5": 13, "6": 14}}, "structure_before_relaxing_made_from_the_r2scan_host": {"lattice_angstrom": [[13.076, 2.743, 0.456], [2.852, 10.944, 2.184], [0.395, 2.059, 14.539]], "positions_angstrom": {"O1": [8.55, 12.13, 15.22], "O2": [10.51, 5.98, 4.17], "O3": [5.85, 3.83, 6.12], "O4": [2.91, 10.72, 3.11], "O5": [12.76, 9.62, 3.88], "O6": [4.72, 9.64, 12.73], "O7": [7.08, 9.39, 11.33], "O8": [12.87, 6.83, 3.3], "O9": [10.05, 4.89, 6.62], "O10": [13.39, 7.77, 11.85], "O11": [3.62, 7.99, 7.64], "O12": [4.78, 4.95, 12.53], "O13": [14.14, 7.93, 5.31], "O14": [7.73, 2.81, 4.44], "O15": [4.32, 8.75, 2.22], "O16": [5.36, 11.27, 7.78], "O17": [4.28, 4.92, 7.91], "O18": [10.1, 7.51, 7.58], "O19": [7.68, 4.61, 8.01], "O20": [5.98, 8.4, 14.82], "O21": [10.49, 11.22, 4.57], "O22": [10.87, 10.92, 14.27], "O23": [13.02, 7.49, 15.55], "O24": [7.53, 10.27, 8.55], "O25": [6.2, 11.68, 1.29], "O26": [10.71, 8.49, 5.16], "O27": [15.04, 8.64, 7.47], "O28": [14.76, 5.8, 6.96], "O29": [2.77, 11.97, 0.78], "O30": [8.43, 6.86, 5.55], "O31": [8.42, 12.11, 6.99], "O32": [10.35, 10.4, 7.93], "O33": [9.4, 5.57, 13.91], "O34": [11.16, 7.65, 13.64], "O35": [6.84, 6.98, 10.2], "O36": [11.23, 9.99, 1.83], "O37": [4.05, 6.64, 10.38], "O38": [4.61, 10.13, 0.04], "O39": [5.66, 3.57, 2.86], "O40": [11.34, 9.56, 16.38], "O41": [10.44, 7.19, 16.1], "O42": [0.83, 9.67, 4.92], "O43": [7.0, 10.67, 13.68], "O44": [9.21, 9.17, 3.04], "O45": [5.45, 9.0, 9.21], "O46": [8.83, 9.38, 15.59], "O47": [13.3, 12.42, 14.07], "O48": [3.81, 6.3, 5.14], "O49": [15.44, 7.12, 3.03], "O50": [1.76, 12.27, 4.91], "O51": [2.87, 2.23, 1.25], "O52": [5.73, 6.54, 6.66], "O53": [5.84, 4.56, 9.98], "O54": [6.24, 2.3, 8.39], "O55": [7.56, 7.81, 7.87], "O56": [4.88, 6.03, 2.67], "O57": [3.48, 8.89, 4.68], "O58": [11.6, 9.11, 10.33], "O59": [13.94, 6.94, 9.09], "O60": [14.42, 9.64, 10.0], "O61": [1.92, 9.33, 0.82], "O62": [5.92, 7.24, 12.45], "O63": [7.08, 13.35, 13.02], "O64": [12.45, 8.51, 8.16], "O65": [5.74, 9.25, 6.57], "O66": [8.31, 8.07, 13.43], "O67": [9.14, 8.62, 9.79], "O68": [13.09, 9.58, 13.94], "O69": [2.41, 6.97, 3.1], "O70": [7.97, 9.53, 5.87], "O71": [7.37, 4.7, 1.19], "O72": [2.16, 5.14, 13.46], "O73": [14.06, 10.79, 16.21], "O74": [3.77, 3.1, 4.56], "O75": [3.19, 10.45, 9.34], "O76": [5.96, 7.81, 4.36], "O77": [6.43, 11.79, 5.38], "O78": [2.98, 10.42, 6.64], "O79": [14.33, 4.87, 4.31], "O80": [12.19, 6.49, 6.43], "O81": [4.96, 5.92, 14.9], "W82": [13.32, 8.36, 10.1], "W83": [6.05, 2.9, 4.58], "W84": [6.25, 8.97, 13.02], "W85": [6.11, 3.97, 8.11], "W86": [6.86, 12.35, 14.35], "W87": [5.43, 5.96, 11.06], "W88": [10.3, 6.44, 6.01], "W89": [4.3, 7.65, 3.67], "W90": [3.29, 2.5, -0.5], "W91": [7.25, 8.71, 9.65], "W92": [13.79, 7.16, 7.08], "W93": [2.29, 10.52, 4.94], "W94": [5.59, 4.89, 1.45], "W95": [12.93, 7.74, 13.76], "W96": [9.77, 10.81, 15.77], "W97": [3.7, 6.34, 6.94], "W98": [1.13, 5.73, 3.07], "W99": [10.63, 8.91, 8.68], "W100": [10.87, 9.71, 3.89], "W101": [6.96, 7.74, 6.19], "W102": [11.5, 5.9, 2.62], "W103": [9.32, 7.13, 14.56], "W104": [7.03, 10.77, 6.8], "W105": [12.69, 11.17, 15.01], "W106": [3.22, 10.26, 1.34], "W107": [4.17, 9.89, 8.09], "Nb108": [15.82, 5.36, 3.66]}}, "gap_in_hse06_ev": 3.6, "gap_in_r2scan_ev": 2.44, "levels": [{"charges": "0/−1", "above_valence_edge_in_hse06_ev": 0.98, "below_conduction_edge_in_hse06_ev": 2.61, "above_valence_edge_in_r2scan_ev": 0.16, "notes_on_hse06": ["Here the spin changes on the atoms beside the Nb, and hardly on the Nb itself."]}, {"charges": "−1/−2", "above_valence_edge_in_hse06_ev": 3.2, "below_conduction_edge_in_hse06_ev": 0.4, "above_valence_edge_in_r2scan_ev": 2.3, "notes_on_hse06": ["Here a carrier lies mainly on the film's atoms beyond the defect's first neighbours at charge −2, in a trap that the film has anyway or that the defect made."]}, {"charges": "−2/−3", "above_valence_edge_in_hse06_ev": 3.6, "below_conduction_edge_in_hse06_ev": 0.0, "above_valence_edge_in_r2scan_ev": 2.7, "notes_on_hse06": ["Here it lies above the conduction edge, so charge −3 is at best metastable.", "Here a carrier lies mainly on the film's atoms beyond the defect's first neighbours at charge −2 and −3, in a trap that the film has anyway or that the defect made."]}], "vertical_levels": [{"from_charge": "0", "to_charge": "−1", "above_valence_edge_in_hse06_ev": 3.04, "below_conduction_edge_in_hse06_ev": 0.56}], "states_in_hse06": [{"charge": "0", "unpaired_electrons": 1, "carriers": "on or beside the defect", "lowest_of_the_charges_tried_at_fermi_levels": "below 0.98 eV", "formation_energy_in_r2scan_ev": 0.24, "bonds_of_the_added_Nb": "O at 1.85, O at 1.88, O at 1.99, O at 2.02, O at 2.04, O at 2.20 Å", "atoms_with_most_spin": [{"atom": "O79", "spin": 0.81, "from_the_added_atom_angstrom": 1.9, "bonds": "Nb at 1.85 Å"}, {"atom": "O49", "spin": 0.16, "from_the_added_atom_angstrom": 2.0, "bonds": "W at 1.89, Nb at 2.02 Å"}], "other_minima": [{"uncorrected_energy_over_this_in_hse06_ev": 0.24, "unpaired_electrons": 1}, {"uncorrected_energy_over_this_in_hse06_ev": 0.58, "unpaired_electrons": 1}], "unpaired_electrons_tried_in_either_method": [1], "starts": {"HSE06": 4, "r²SCAN": 19}, "largest_force_ev_per_angstrom": 0.04, "relaxed_positions_of_atoms_that_moved_over_0.15_angstrom": {"O1": [8.59, 12.07, 14.91], "O2": [10.71, 5.9, 4.29], "O3": [5.58, 2.55, 6.96], "O4": [2.72, 10.81, 3.03], "O5": [12.76, 9.58, 3.73], "O6": [4.57, 9.45, 12.77], "O8": [13.2, 6.57, 3.36], "O9": [9.83, 5.32, 6.8], "O10": [13.14, 7.8, 11.8], "O11": [3.76, 7.49, 7.72], "O12": [5.01, 4.92, 12.59], "O14": [7.19, 3.26, 4.95], "O15": [4.16, 8.8, 2.13], "O16": [4.82, 11.03, 8.05], "O17": [4.85, 4.8, 8.08], "O18": [10.1, 7.96, 7.45], "O19": [7.85, 3.68, 8.09], "O20": [5.88, 8.26, 14.82], "O21": [10.64, 11.32, 4.33], "O22": [11.02, 10.77, 14.21], "O24": [7.17, 10.38, 8.51], "O25": [6.4, 11.63, 1.27], "O26": [10.67, 8.59, 4.96], "O27": [15.46, 8.1, 7.45], "O28": [14.43, 5.64, 6.94], "O30": [8.49, 7.23, 5.4], "O31": [7.57, 12.34, 6.8], "O32": [10.42, 10.77, 7.92], "O33": [9.29, 5.57, 14.13], "O34": [11.07, 7.6, 13.79], "O35": [7.0, 7.03, 10.14], "O36": [11.23, 9.9, 1.63], "O37": [4.27, 6.4, 10.38], "O38": [4.55, 10.29, 0.06], "O39": [5.44, 3.6, 3.04], "O40": [11.51, 9.52, 16.63], "O41": [10.55, 7.06, 16.3], "O42": [0.79, 10.16, 4.87], "O43": [6.82, 10.65, 13.72], "O44": [9.22, 9.36, 2.84], "O45": [5.37, 8.84, 9.32], "O46": [9.11, 9.37, 15.59], "O47": [13.5, 12.28, 13.96], "O48": [3.78, 6.72, 5.12], "O50": [2.62, 12.41, 5.06], "O51": [2.61, 2.15, 1.12], "O52": [5.93, 6.55, 6.42], "O53": [6.28, 4.42, 10.24], "O54": [6.46, 1.8, 9.43], "O55": [7.55, 8.0, 7.79], "O57": [3.49, 9.1, 4.53], "O58": [11.58, 9.38, 10.29], "O59": [13.77, 6.98, 9.08], "O63": [6.87, 13.35, 12.92], "O64": [12.47, 8.74, 8.17], "O65": [5.45, 9.15, 6.66], "O66": [8.3, 8.01, 13.57], "O67": [9.09, 8.98, 9.65], "O68": [13.21, 9.48, 13.87], "O70": [7.48, 9.87, 5.8], "O71": [7.31, 4.73, 1.41], "O72": [2.38, 5.1, 13.24], "O74": [4.65, 4.5, 5.53], "O75": [2.8, 9.67, 9.46], "O76": [5.97, 8.02, 4.24], "O77": [5.2, 11.74, 5.62], "O78": [2.74, 10.06, 6.77], "O79": [15.77, 5.75, 4.65], "O80": [12.12, 6.73, 6.46], "O81": [4.94, 5.8, 15.02], "W83": [5.55, 2.99, 5.2], "W84": [6.12, 8.91, 13.16], "W85": [6.31, 3.29, 8.63], "W87": [5.71, 5.93, 11.08], "W88": [10.28, 6.72, 6.0], "W90": [3.43, 2.47, -0.58], "W93": [2.42, 10.53, 5.03], "W94": [5.51, 4.72, 1.69], "W95": [12.83, 7.63, 13.74], "W96": [9.83, 10.94, 15.6], "W97": [4.11, 5.9, 6.89], "W99": [10.63, 9.27, 8.63], "W100": [10.91, 9.79, 3.69], "W101": [6.98, 7.97, 6.14], "W103": [9.22, 7.13, 14.75], "W104": [6.38, 10.9, 6.87], "W105": [12.87, 11.04, 14.88], "W107": [3.91, 9.41, 8.22], "Nb108": [14.77, 5.27, 3.17]}}, {"charge": "−1", "unpaired_electrons": 0, "lowest_of_the_charges_tried_at_fermi_levels": "above 0.98 eV and below 3.20 eV", "formation_energy_in_r2scan_ev": 0.4, "correction_included_in_hse06_ev": 0.04, "bonds_of_the_added_Nb": "O at 1.68, O at 2.00, O at 2.04, O at 2.06, O at 2.17, O at 2.24 Å", "unpaired_electrons_tried_in_either_method": [0], "starts": {"HSE06": 1, "r²SCAN": 13}, "largest_force_ev_per_angstrom": 0.013, "relaxed_positions_of_atoms_that_moved_over_0.15_angstrom": {"O1": [8.59, 12.1, 14.94], "O2": [10.69, 5.84, 4.26], "O3": [5.54, 2.48, 7.01], "O4": [2.83, 10.82, 3.03], "O6": [4.58, 9.52, 12.85], "O8": [13.15, 6.6, 3.37], "O9": [9.9, 5.21, 6.78], "O10": [13.24, 7.84, 11.82], "O11": [3.74, 7.46, 7.7], "O12": [4.96, 4.95, 12.61], "O14": [7.13, 3.17, 4.96], "O16": [4.87, 11.0, 7.93], "O17": [4.82, 4.75, 8.07], "O18": [10.11, 7.84, 7.46], "O19": [7.79, 3.72, 8.1], "O21": [10.59, 11.27, 4.38], "O22": [11.01, 10.8, 14.21], "O24": [7.2, 10.3, 8.57], "O25": [6.37, 11.63, 1.25], "O26": [10.62, 8.53, 4.97], "O27": [15.45, 8.08, 7.45], "O28": [14.37, 5.62, 7.07], "O30": [8.49, 7.11, 5.43], "O31": [7.5, 12.27, 6.78], "O32": [10.34, 10.65, 7.93], "O33": [9.38, 5.54, 14.08], "O36": [11.19, 9.9, 1.66], "O37": [4.19, 6.39, 10.38], "O38": [4.56, 10.27, 0.02], "O39": [5.44, 3.58, 3.0], "O40": [11.48, 9.51, 16.61], "O41": [10.59, 7.05, 16.26], "O42": [0.85, 10.18, 4.85], "O44": [9.2, 9.31, 2.85], "O45": [5.32, 8.83, 9.34], "O46": [9.1, 9.36, 15.54], "O47": [13.46, 12.33, 13.96], "O48": [3.8, 6.65, 5.11], "O50": [2.65, 12.41, 5.09], "O52": [5.92, 6.46, 6.42], "O53": [6.21, 4.4, 10.27], "O54": [6.49, 1.78, 9.45], "O57": [3.5, 9.05, 4.52], "O58": [11.6, 9.33, 10.28], "O63": [6.89, 13.38, 12.9], "O64": [12.48, 8.67, 8.15], "O65": [5.46, 9.05, 6.67], "O67": [9.13, 8.81, 9.71], "O70": [7.5, 9.75, 5.81], "O71": [7.37, 4.68, 1.37], "O72": [2.3, 5.07, 13.35], "O74": [4.56, 4.39, 5.52], "O75": [2.78, 9.66, 9.4], "O76": [5.98, 7.95, 4.25], "O77": [5.26, 11.42, 5.3], "O78": [2.8, 10.05, 6.74], "O79": [15.42, 5.45, 4.78], "O80": [12.13, 6.71, 6.41], "W83": [5.49, 2.88, 5.25], "W84": [6.13, 8.94, 13.15], "W85": [6.28, 3.28, 8.68], "W87": [5.65, 5.96, 11.08], "W88": [10.3, 6.63, 5.97], "W91": [7.22, 8.88, 9.67], "W93": [2.48, 10.53, 5.02], "W94": [5.55, 4.71, 1.67], "W96": [9.81, 10.94, 15.6], "W97": [4.11, 5.86, 6.86], "W99": [10.62, 9.15, 8.63], "W100": [10.88, 9.74, 3.72], "W101": [7.0, 7.89, 6.17], "W103": [9.26, 7.09, 14.71], "W104": [6.26, 10.86, 6.66], "W105": [12.84, 11.08, 14.89], "W107": [3.94, 9.33, 8.23], "Nb108": [14.74, 5.31, 3.24]}}, {"charge": "−2", "unpaired_electrons": 1, "carriers": "some trapped elsewhere in the film", "lowest_of_the_charges_tried_at_fermi_levels": "above 3.20 eV", "formation_energy_in_r2scan_ev": 2.7, "correction_included_in_hse06_ev": 0.04, "bonds_of_the_added_Nb": "O at 1.68, O at 2.00, O at 2.04, O at 2.04, O at 2.16, O at 2.24 Å", "atoms_with_most_spin": [{"atom": "W88", "spin": 0.47, "from_the_added_atom_angstrom": 5.4, "bonds": "O at 1.68, O at 1.93, O at 1.96, O at 1.97, O at 1.99, O at 2.19 Å"}, {"atom": "W92", "spin": 0.13, "from_the_added_atom_angstrom": 4.4, "bonds": "O at 1.67, O at 1.82, O at 1.94, O at 1.99, O at 2.03, O at 2.40 Å"}, {"atom": "W102", "spin": 0.1, "from_the_added_atom_angstrom": 3.3, "bonds": "O at 1.76, O at 1.79, O at 1.84, O at 1.96, O at 2.05, O at 2.23 Å"}], "unpaired_electrons_tried_in_either_method": [1], "starts": {"HSE06": 2, "r²SCAN": 12}, "largest_force_ev_per_angstrom": 0.015, "relaxed_positions_of_atoms_that_moved_over_0.15_angstrom": {"O1": [8.59, 12.08, 14.97], "O2": [10.71, 5.88, 4.22], "O3": [5.52, 2.49, 7.0], "O4": [2.81, 10.84, 3.02], "O6": [4.58, 9.54, 12.85], "O8": [13.16, 6.63, 3.32], "O9": [9.93, 5.13, 6.71], "O10": [13.23, 7.85, 11.81], "O11": [3.73, 7.48, 7.73], "O12": [4.99, 4.93, 12.6], "O14": [7.09, 3.18, 4.94], "O15": [4.21, 8.8, 2.13], "O16": [4.84, 11.05, 7.93], "O17": [4.81, 4.76, 8.08], "O18": [10.12, 7.84, 7.51], "O19": [7.78, 3.74, 8.08], "O21": [10.6, 11.25, 4.38], "O22": [10.98, 10.79, 14.21], "O24": [7.18, 10.34, 8.6], "O25": [6.37, 11.63, 1.25], "O26": [10.65, 8.52, 4.99], "O27": [15.44, 8.14, 7.47], "O28": [14.5, 5.61, 7.1], "O30": [8.46, 7.15, 5.48], "O31": [7.46, 12.29, 6.78], "O32": [10.32, 10.67, 7.89], "O33": [9.35, 5.51, 14.09], "O36": [11.19, 9.9, 1.66], "O37": [4.17, 6.38, 10.38], "O39": [5.4, 3.59, 2.99], "O40": [11.48, 9.52, 16.57], "O41": [10.56, 7.04, 16.24], "O42": [0.83, 10.21, 4.87], "O44": [9.2, 9.28, 2.87], "O45": [5.29, 8.89, 9.39], "O46": [9.07, 9.34, 15.56], "O47": [13.42, 12.32, 13.95], "O48": [3.79, 6.68, 5.12], "O49": [15.44, 7.2, 2.87], "O50": [2.63, 12.44, 5.06], "O52": [5.91, 6.49, 6.42], "O53": [6.21, 4.41, 10.26], "O54": [6.49, 1.8, 9.44], "O55": [7.49, 7.95, 7.85], "O57": [3.46, 9.06, 4.52], "O58": [11.55, 9.31, 10.32], "O59": [13.73, 7.03, 9.11], "O63": [6.9, 13.37, 12.9], "O64": [12.5, 8.84, 8.17], "O65": [5.42, 9.1, 6.7], "O66": [8.34, 7.95, 13.51], "O67": [9.11, 8.85, 9.72], "O70": [7.46, 9.78, 5.81], "O71": [7.35, 4.67, 1.37], "O72": [2.33, 5.09, 13.32], "O74": [4.54, 4.4, 5.53], "O75": [2.73, 9.69, 9.39], "O76": [5.96, 7.99, 4.28], "O77": [5.2, 11.42, 5.27], "O78": [2.78, 10.09, 6.74], "O79": [15.39, 5.44, 4.74], "O80": [12.16, 6.69, 6.51], "W82": [13.23, 8.52, 10.09], "W83": [5.46, 2.9, 5.24], "W84": [6.12, 8.94, 13.14], "W85": [6.27, 3.3, 8.66], "W87": [5.65, 5.97, 11.06], "W88": [10.31, 6.61, 6.0], "W91": [7.26, 8.92, 9.66], "W93": [2.46, 10.55, 5.03], "W94": [5.53, 4.73, 1.66], "W96": [9.81, 10.91, 15.62], "W97": [4.09, 5.89, 6.89], "W99": [10.65, 9.18, 8.61], "W100": [10.89, 9.72, 3.73], "W101": [6.99, 7.92, 6.16], "W103": [9.25, 7.07, 14.71], "W104": [6.19, 10.9, 6.66], "W105": [12.82, 11.07, 14.89], "W107": [3.94, 9.36, 8.27], "Nb108": [14.72, 5.31, 3.2]}}, {"charge": "−3", "unpaired_electrons": 2, "carriers": "some trapped elsewhere in the film", "formation_energy_in_r2scan_ev": 5.41, "correction_included_in_hse06_ev": 0.2, "bonds_of_the_added_Nb": "O at 1.69, O at 1.99, O at 2.04, O at 2.04, O at 2.15, O at 2.24 Å", "atoms_with_most_spin": [{"atom": "W86", "spin": 0.66, "from_the_added_atom_angstrom": 6.4, "bonds": "O at 1.68, O at 1.91, O at 1.93, O at 1.99, O at 2.01 Å"}, {"atom": "W88", "spin": 0.48, "from_the_added_atom_angstrom": 5.4, "bonds": "O at 1.68, O at 1.92, O at 1.96, O at 1.96, O at 1.99, O at 2.19 Å"}, {"atom": "W92", "spin": 0.14, "from_the_added_atom_angstrom": 4.4, "bonds": "O at 1.67, O at 1.82, O at 1.94, O at 2.00, O at 2.02, O at 2.39 Å"}], "other_minima": [{"uncorrected_energy_over_this_in_hse06_ev": 0.13, "unpaired_electrons": 2}, {"uncorrected_energy_over_this_in_hse06_ev": 0.21, "unpaired_electrons": 0}], "unpaired_electrons_tried_in_either_method": [0, 2], "starts": {"HSE06": 5, "r²SCAN": 18}, "largest_force_ev_per_angstrom": 0.032, "relaxed_positions_of_atoms_that_moved_over_0.15_angstrom": {"O1": [8.62, 12.06, 14.9], "O2": [10.71, 5.87, 4.24], "O3": [5.53, 2.5, 7.06], "O4": [2.98, 10.87, 3.02], "O6": [4.57, 9.5, 12.83], "O8": [13.16, 6.65, 3.35], "O9": [9.93, 5.15, 6.73], "O10": [13.21, 7.87, 11.81], "O11": [3.71, 7.52, 7.71], "O14": [7.11, 3.2, 5.0], "O16": [4.83, 11.08, 7.91], "O17": [4.79, 4.8, 8.1], "O18": [10.11, 7.87, 7.5], "O19": [7.74, 3.86, 8.1], "O21": [10.57, 11.25, 4.35], "O22": [11.01, 10.78, 14.19], "O24": [7.16, 10.36, 8.56], "O26": [10.63, 8.52, 4.97], "O27": [15.43, 8.16, 7.49], "O28": [14.49, 5.63, 7.11], "O30": [8.45, 7.14, 5.47], "O31": [7.48, 12.3, 6.79], "O32": [10.31, 10.7, 7.89], "O33": [9.4, 5.53, 14.08], "O36": [11.18, 9.91, 1.64], "O37": [4.15, 6.52, 10.42], "O39": [5.44, 3.58, 3.0], "O40": [11.49, 9.53, 16.6], "O41": [10.58, 7.04, 16.25], "O42": [0.88, 10.22, 4.75], "O44": [9.18, 9.29, 2.84], "O45": [5.27, 8.92, 9.36], "O46": [9.1, 9.32, 15.55], "O47": [13.43, 12.34, 13.95], "O48": [3.79, 6.65, 5.12], "O49": [15.44, 7.22, 2.88], "O50": [2.64, 12.46, 5.06], "O52": [5.9, 6.5, 6.44], "O53": [6.18, 4.47, 10.31], "O54": [6.56, 1.87, 9.48], "O55": [7.5, 7.98, 7.83], "O57": [3.49, 9.03, 4.52], "O58": [11.53, 9.33, 10.32], "O59": [13.71, 7.04, 9.12], "O63": [6.88, 13.4, 12.79], "O64": [12.48, 8.86, 8.17], "O65": [5.42, 9.11, 6.68], "O67": [9.09, 8.88, 9.71], "O70": [7.46, 9.8, 5.79], "O71": [7.37, 4.66, 1.35], "O72": [2.22, 5.07, 13.33], "O74": [4.54, 4.39, 5.56], "O75": [2.71, 9.75, 9.35], "O76": [5.97, 7.96, 4.27], "O77": [5.22, 11.44, 5.28], "O78": [2.79, 10.1, 6.69], "O79": [15.4, 5.46, 4.75], "O80": [12.15, 6.71, 6.52], "W82": [13.21, 8.54, 10.1], "W83": [5.47, 2.9, 5.3], "W84": [6.14, 9.01, 13.18], "W85": [6.25, 3.36, 8.72], "W86": [6.8, 12.48, 14.2], "W87": [5.62, 6.06, 11.08], "W88": [10.3, 6.62, 6.0], "W91": [7.23, 8.93, 9.65], "W93": [2.52, 10.56, 4.95], "W94": [5.55, 4.69, 1.65], "W96": [9.81, 10.9, 15.58], "W97": [4.08, 5.92, 6.89], "W99": [10.62, 9.2, 8.6], "W100": [10.87, 9.72, 3.7], "W101": [6.98, 7.92, 6.15], "W103": [9.28, 7.1, 14.7], "W104": [6.22, 10.91, 6.65], "W105": [12.84, 11.08, 14.88], "W107": [3.93, 9.4, 8.23], "Nb108": [14.72, 5.33, 3.22]}}]}